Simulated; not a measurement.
{"formula": "La2YScSe6", "space_group": "P2_1/c", "property": "infrared spectrum", "method": {"name": "r²SCAN+rVV10, from the harmonic vibrations at Γ and the Born charges, with the response to a field in r²SCAN", "program": "dft", "known_error": "In our tests of r²SCAN on 200 measured infrared and Raman lines of 41 crystals, half of the frequencies were within 1.6% and nine in ten within 7%, soft ones worst, but no intensity was compared with a measurement."}, "notes": ["By symmetry, the optical modes are 12Ag + 12Bg, seen in Raman spectra alone; and 17Au + 16Bu, seen in infrared spectra alone.", "Only a few kinds of bond are examined in naming a mode's motion, so it may also stretch others.", "The lines are at their harmonic, transverse frequencies. Stability away from Γ wasn't calculated. Intensities are areas, averaged over directions and for a mole of the formula as it's written. A relative one has the largest as 100, and is null where symmetry forbids the line. Brackets give the direction of the field that is absorbed. Only the main shares of the kinetic energy are given.", "The remaining notes are on the crystal's structure and ground state.", "The gap in r²SCAN+rVV10 is typically 20 to 30% too narrow, by our tests."], "values": {"infrared_active_lines": 33, "strongest_line_cm-1": 155, "its_intensity_km_per_mol": 710, "total_intensity_km_per_mol": 4313, "highest_polar_longitudinal_frequency_cm-1": 277, "lines": [{"frequency_cm-1": 34, "symmetry": "Au (∥ b)", "relative_intensity": 0, "raman_active": false, "kinetic_energy": "Se 55%, La 32%"}, {"frequency_cm-1": 59, "symmetry": "Bg", "relative_intensity": null, "raman_active": true, "kinetic_energy": "Se 50%, La 50%"}, {"frequency_cm-1": 60, "symmetry": "Bu (⊥ b)", "relative_intensity": 4, "raman_active": false, "kinetic_energy": "Se 60%, La 31%"}, {"frequency_cm-1": 63, "symmetry": "Bg", "relative_intensity": null, "raman_active": true, "kinetic_energy": "La 59%, Se 41%"}, {"frequency_cm-1": 64, "symmetry": "Au (∥ b)", "relative_intensity": 0, "raman_active": false, "kinetic_energy": "Se 49%, La 36%"}, {"frequency_cm-1": 67, "symmetry": "Ag", "relative_intensity": null, "raman_active": true, "kinetic_energy": "La 58%, Se 42%"}, {"frequency_cm-1": 71, "symmetry": "Bu (⊥ b)", "relative_intensity": 4, "raman_active": false, "kinetic_energy": "Se 53%, Y 35%"}, {"frequency_cm-1": 75, "symmetry": "Ag", "relative_intensity": null, "raman_active": true, "kinetic_energy": "La 78%, Se 22%"}, {"frequency_cm-1": 82, "symmetry": "Au (∥ b)", "relative_intensity": 0, "raman_active": false, "kinetic_energy": "Se 45%, La 24%, Y 21%"}, {"frequency_cm-1": 83, "symmetry": "Bu (⊥ b)", "relative_intensity": 16, "raman_active": false, "kinetic_energy": "Se 44%, La 38%"}, {"frequency_cm-1": 83, "symmetry": "Ag", "relative_intensity": null, "raman_active": true, "kinetic_energy": "La 52%, Se 48%"}, {"frequency_cm-1": 88, "symmetry": "Au (∥ b)", "relative_intensity": 1, "raman_active": false, "kinetic_energy": "Se 46%, Y 31%, La 19%"}, {"frequency_cm-1": 89, "symmetry": "Bg", "relative_intensity": null, "raman_active": true, "kinetic_energy": "Se 85%"}, {"frequency_cm-1": 93, "symmetry": "Bu (⊥ b)", "relative_intensity": 22, "raman_active": false, "kinetic_energy": "La 61%, Se 26%"}, {"frequency_cm-1": 94, "symmetry": "Au (∥ b)", "relative_intensity": 3, "raman_active": false, "kinetic_energy": "Se 63%, La 33%"}, {"frequency_cm-1": 98, "symmetry": "Au (∥ b)", "relative_intensity": 3, "raman_active": false, "kinetic_energy": "Se 55%, Y 18%"}, {"frequency_cm-1": 99, "symmetry": "Au (∥ b)", "relative_intensity": 5, "raman_active": false, "kinetic_energy": "Se 51%, La 32%"}, {"frequency_cm-1": 100, "symmetry": "Bu (⊥ b)", "relative_intensity": 10, "raman_active": false, "kinetic_energy": "Se 94%"}, {"frequency_cm-1": 101, "symmetry": "Ag", "relative_intensity": null, "raman_active": true, "kinetic_energy": "Se 90%"}, {"frequency_cm-1": 103, "symmetry": "Ag", "relative_intensity": null, "raman_active": true, "kinetic_energy": "Se 85%"}, {"frequency_cm-1": 109, "symmetry": "Bg", "relative_intensity": null, "raman_active": true, "kinetic_energy": "Se 80%, La 20%"}, {"frequency_cm-1": 110, "symmetry": "Au (∥ b)", "relative_intensity": 8, "raman_active": false, "kinetic_energy": "Se 89%"}, {"frequency_cm-1": 111, "symmetry": "Ag", "relative_intensity": null, "raman_active": true, "kinetic_energy": "Se 54%, La 46%"}, {"frequency_cm-1": 111, "symmetry": "Bg", "relative_intensity": null, "raman_active": true, "kinetic_energy": "Se 77%, La 23%"}, {"frequency_cm-1": 112, "symmetry": "Bu (⊥ b)", "relative_intensity": 20, "raman_active": false, "kinetic_energy": "Se 58%, Y 26%"}, {"frequency_cm-1": 116, "symmetry": "Bu (⊥ b)", "relative_intensity": 15, "raman_active": false, "kinetic_energy": "Se 60%, Y 17%"}, {"frequency_cm-1": 128, "symmetry": "Au (∥ b)", "relative_intensity": 1, "raman_active": false, "kinetic_energy": "Se 64%, Y 19%"}, {"frequency_cm-1": 130, "symmetry": "Bu (⊥ b)", "relative_intensity": 46, "raman_active": false, "kinetic_energy": "Se 69%, La 27%"}, {"frequency_cm-1": 130, "symmetry": "Bg", "relative_intensity": null, "raman_active": true, "kinetic_energy": "La 64%, Se 36%"}, {"frequency_cm-1": 137, "symmetry": "Bg", "relative_intensity": null, "raman_active": true, "kinetic_energy": "Se 68%, La 32%"}, {"frequency_cm-1": 139, "symmetry": "Ag", "relative_intensity": null, "raman_active": true, "kinetic_energy": "Se 93%"}, {"frequency_cm-1": 143, "symmetry": "Au (∥ b)", "relative_intensity": 3, "raman_active": false, "kinetic_energy": "Se 62%, La 29%"}, {"frequency_cm-1": 146, "symmetry": "Ag", "relative_intensity": null, "raman_active": true, "kinetic_energy": "Se 91%"}, {"frequency_cm-1": 149, "symmetry": "Bu (⊥ b)", "relative_intensity": 25, "raman_active": false, "kinetic_energy": "Se 47%, La 35%"}, {"frequency_cm-1": 155, "symmetry": "Au (∥ b)", "relative_intensity": 100, "raman_active": false, "kinetic_energy": "Se 68%, La 22%"}, {"frequency_cm-1": 155, "symmetry": "Bg", "relative_intensity": null, "raman_active": true, "kinetic_energy": "Se 90%"}, {"frequency_cm-1": 164, "symmetry": "Ag", "relative_intensity": null, "raman_active": true, "kinetic_energy": "Se 78%, La 22%"}, {"frequency_cm-1": 166, "symmetry": "Ag", "relative_intensity": null, "raman_active": true, "kinetic_energy": "Se 100%"}, {"frequency_cm-1": 168, "symmetry": "Bu (⊥ b)", "relative_intensity": 10, "raman_active": false, "kinetic_energy": "Se 86%"}, {"frequency_cm-1": 169, "symmetry": "Bg", "relative_intensity": null, "raman_active": true, "kinetic_energy": "Se 96%"}, {"frequency_cm-1": 173, "symmetry": "Ag", "relative_intensity": null, "raman_active": true, "kinetic_energy": "Se 98%"}, {"frequency_cm-1": 175, "symmetry": "Bg", "relative_intensity": null, "raman_active": true, "kinetic_energy": "Se 86%"}, {"frequency_cm-1": 187, "symmetry": "Bu (⊥ b)", "relative_intensity": 6, "raman_active": false, "kinetic_energy": "Se 52%, Y 43%", "motion": "stretches Y–Se"}, {"frequency_cm-1": 188, "symmetry": "Au (∥ b)", "relative_intensity": 16, "raman_active": false, "kinetic_energy": "Se 54%, Y 40%", "motion": "stretches Y–Se"}, {"frequency_cm-1": 195, "symmetry": "Bu (⊥ b)", "relative_intensity": 42, "raman_active": false, "kinetic_energy": "Se 51%, Y 47%", "motion": "stretches Y–Se"}, {"frequency_cm-1": 197, "symmetry": "Au (∥ b)", "relative_intensity": 29, "raman_active": false, "kinetic_energy": "Se 57%, Y 39%", "motion": "stretches Y–Se"}, {"frequency_cm-1": 200, "symmetry": "Bg", "relative_intensity": null, "raman_active": true, "kinetic_energy": "Se 94%"}, {"frequency_cm-1": 203, "symmetry": "Bu (⊥ b)", "relative_intensity": 8, "raman_active": false, "kinetic_energy": "Sc 44%, Se 40%, Y 15%", "motion": "stretches Sc–Se"}, {"frequency_cm-1": 204, "symmetry": "Bg", "relative_intensity": null, "raman_active": true, "kinetic_energy": "Se 96%"}, {"frequency_cm-1": 204, "symmetry": "Au (∥ b)", "relative_intensity": 15, "raman_active": false, "kinetic_energy": "Se 46%, Y 43%", "motion": "stretches Y–Se"}, {"frequency_cm-1": 210, "symmetry": "Ag", "relative_intensity": null, "raman_active": true, "kinetic_energy": "Se 100%"}, {"frequency_cm-1": 212, "symmetry": "Bu (⊥ b)", "relative_intensity": 47, "raman_active": false, "kinetic_energy": "Y 42%, Sc 34%, Se 19%", "motion": "stretches Y–Se and Sc–Se"}, {"frequency_cm-1": 217, "symmetry": "Au (∥ b)", "relative_intensity": 39, "raman_active": false, "kinetic_energy": "Sc 60%, Y 25%", "motion": "stretches Sc–Se"}, {"frequency_cm-1": 226, "symmetry": "Bu (⊥ b)", "relative_intensity": 68, "raman_active": false, "kinetic_energy": "Sc 74%, Se 24%", "motion": "stretches Sc–Se"}, {"frequency_cm-1": 233, "symmetry": "Au (∥ b)", "relative_intensity": 7, "raman_active": false, "kinetic_energy": "Sc 73%, Se 18%", "motion": "stretches Sc–Se"}, {"frequency_cm-1": 251, "symmetry": "Au (∥ b)", "relative_intensity": 7, "raman_active": false, "kinetic_energy": "Sc 82%", "motion": "stretches Sc–Se"}, {"frequency_cm-1": 253, "symmetry": "Bu (⊥ b)", "relative_intensity": 26, "raman_active": false, "kinetic_energy": "Sc 79%", "motion": "stretches Sc–Se"}]}, "structure": {"cell": {"a": 6.877, "b": 7.649, "c": 12.235, "beta": 123.53}, "sites": [["La", "4e", 0.2924, 0.1023, 0.752], ["Y", "2a", 0, 0, 0], ["Sc", "2d", 0.5, 0, 0.5], ["Se", "4e", 0.1214, 0.041, 0.2575], ["Se", "4e", 0.2432, 0.6792, 0.0643], ["Se", "4e", 0.3993, 0.1901, 0.0654]], "relaxed_in": "r²SCAN+rVV10", "starting_structure": "a calculated one from the Alexandria database"}, "ground_state": {"method": "r²SCAN+rVV10", "program": "dft", "energy_above_hull_meV_per_atom": 15, "magnetic_order": "none"}, "notes_on_the_results": {"notes": ["The Born charges, as means over directions and each element's atoms, are 4.23 for La, 4.11 for Y, 4.18 for Sc and −2.79 for Se. A line's dipole needn't follow from the mean Born charges, since their principal values run from −3.77 to −1.75 for Se."]}, "run_times": {"this_property": ["r²SCAN+rVV10 finite-difference Γ-point phonons with their ground state (20 atoms, 36 k-points): 10 min on 16 vCPUs (Intel Xeon).", "r²SCAN DFPT permittivity and Born charges with their ground state (20 atoms, 36 k-points, further k-points of its own for the field's response): 2.9 min on 16 vCPUs (Intel Xeon).", "Together these used 3.6 vCPU-hours."]}}